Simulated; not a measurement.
{"formula": "EuO", "space_group": "Fm-3m", "property": "the elastic constants, and the bulk, shear and Young's moduli", "method": {"name": "small strains, starting from the crystal as relaxed in r²SCAN+D3", "program": "our DFT code", "run_in": "r²SCAN+D3", "as_run": ["Our DFT code strained the relaxed crystal, in r²SCAN+D3."], "in_general": "The cell is strained slightly along each independent direction, its atoms are relaxed, and the elastic constants are read from the stresses, in the ground state's own method and magnetic order. The moduli are Hill's means for a dense polycrystal at 0 K. They say how a perfect crystal gives at first, and nothing of when it yields or breaks. Our DFT code, VASP or ABINIT gives the forces and stresses, and our own scripts fit the constants to them. Outside our DFT code they also relax the atoms, and they correct VASP's stress for its cutoff.", "caveats": ["The ground state's runs didn't search the filling of the open d or f shell, so a state of lower energy, perhaps with a gap, may have been missed."]}, "notes": ["Our DFT code strained the relaxed crystal, in r²SCAN+D3."], "values": {"bulk_modulus_in_GPa": 109, "shear_modulus_in_GPa": 67, "Young's_modulus_in_GPa": 167}, "structure": {"cell": {"a": 5.026}, "sites": [["Eu", "4a", 0, 0, 0], ["O", "4b", 0.5, 0.5, 0.5]], "relaxed_in": "r²SCAN+D3", "starting_structure": "a measured one from the Crystallography Open Database"}, "notes_on_the_results": {"notes": ["Elastic constants in GPa (atoms relaxed under strains of about 2%): C₁₁ = 228, C₁₂ = 48.7, C₄₄ = 55.5.", "A polycrystal, by Hill's mean: bulk modulus 109 GPa, shear modulus 67.3 GPa, Young's modulus 167 GPa, Poisson's ratio 0.24."]}, "run_times": {"this_calculation": ["Our DFT code, r²SCAN+D3 relaxation in a fixed cell for the elastic constants, 3 runs (2 atoms, 23×23×23 k-mesh, spin-polarised, 1 step): 12 to 34 s each on 16 vCPUs (Intel Xeon), summing to 74 s."]}}